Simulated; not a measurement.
{"formula": "Ag2W2O7", "space_group": "P-1", "property": "spin–orbit splittings at the band edges", "method": {"name": "r²SCAN with spin–orbit coupling", "program": "dft", "known_error": "In our tests on 11 semiconductors with no atom heavier than tellurium, r²SCAN's split-off energies were typically 5% under the measured ones (in Carrier and Wei, arXiv:cond-mat/0403409), while its gaps are usually too narrow, and its spin splittings have had only one test against measurement (Sakano et al., arXiv:1205.3005)."}, "notes": ["The bands, and so the gap, were made self-consistent with spin–orbit coupling, with no atom moved.", "The crystal has an inversion, which with time reversal keeps every level twofold, so no band's spins are split.", "Coordinates of k are in the reciprocal axes of the conventional cell.", "The remaining notes are on the crystal's structure and ground state.", "r²SCAN puts Cu's and Ag's filled d levels too high, so such a compound's gap is typically 0.8 to 1.5 eV too narrow, and can close."], "values": {"r²SCAN_gap_without_the_coupling_eV": 1.81, "r²SCAN_gap_with_the_coupling_eV": 1.78, "valence_top_at": "near k = (−0.42, 0.08, 0.12)", "conduction_bottom_at": "Γ", "valence_spin_splitting_meV": 0, "valence_spin_splitting_coefficient_α_eV_Å": 0, "conduction_spin_splitting_meV": 0, "conduction_spin_splitting_coefficient_α_eV_Å": 0}, "structure": {"cell": {"a": 6.014, "b": 7.084, "c": 7.605, "alpha": 72.56, "beta": 85.53, "gamma": 76.52}, "sites": [["Ag", "2i", 0.2215, 0.2131, 0.2452], ["Ag", "2i", 0.2236, 0.835, 0.539], ["W", "2i", 0.2253, 0.7906, 0.046], ["W", "2i", 0.2322, 0.2465, 0.7239], ["O", "2i", 0.0733, 0.7865, 0.2953], ["O", "2i", 0.1075, 0.1426, 0.0018], ["O", "2i", 0.1655, 0.5053, 0.6983], ["O", "2i", 0.277, 0.5361, 0.0684], ["O", "2i", 0.2986, 0.9017, 0.8046], ["O", "2i", 0.3424, 0.2271, 0.5052], ["O", "2i", 0.482, 0.8159, 0.1535]], "relaxed_in": "r²SCAN", "starting_structure": "a calculated one from the Alexandria database"}, "ground_state": {"method": "r²SCAN", "program": "dft", "energy_above_hull_meV_per_atom": 0, "magnetic_order": "none"}, "notes_on_the_results": {"notes": ["Without the coupling, neither edge is a threefold level that lies clear of the other bands, so no split-off energy is given."]}, "run_times": {"this_property": ["r²SCAN+SOC single point with band energies (22 atoms, 36 k-points, with a search for the band edges over many further k-points): 28 s on 16 vCPUs (AMD EPYC)."]}}